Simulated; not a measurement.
{"title": "HBr splitting its H–Br bond, from starts over Ga and O, on amorphous InGaZnO₄ with 6.9 OH per nm²", "sort": "an etchant's dissociation", "process": "chemical etching, by neutral molecules or atoms in a vacuum, with no ions, light or solvent", "equation": "the surface + HBr(g) → Br (held as an anion, with a Bader charge of -0.7, near the surface but with no covalent bond to it) + H (on 1 O)", "notation": "A star marks an atom that is bound to the rest of the solid, a dot a dangling bond, and (g) one molecule or atom in the gas.", "surface": "amorphous InGaZnO₄ with 6.9 OH per nm².", "molecules": ["HBr, hydrogen bromide"], "series": [{"series": "A molecule parts over two of the surface's atoms (the proton's relay: none; the surface: amorphous InGaZnO₄ with 6.9 OH per nm²; the atoms to which its halves are drawn: Ga and O)", "what_changes": "the etchant", "here": "HBr"}, {"series": "A molecule parts over two of the surface's atoms (the etchant: HBr; the proton's relay: none; the atoms to which its halves are drawn: a cation and O)", "what_changes": "the surface and its site", "here": "amorphous InGaZnO₄ with 6.9 OH per nm²; Ga and O"}], "method": {"slab": "The slab was cut from a glass that the learned potential PET-MAD-S 1.6 quenched from the melt, and that r²SCAN+rVV10 relaxed to zero stress. Its lower part is held, and carries three split water molecules. That potential placed the water, and annealed the slab, and r²SCAN+rVV10 then chose among several forms. For this record DFT relaxed all but the 49 held atoms of the slab's 105 (Ga₁₂In₁₂Zn₁₂H₁₄O₅₅), in a periodic cell of 10.83 by 10.76 Å at 88° (1.16 nm²) that is 27.5 Å high.", "dft": "Plane-wave PAW DFT, with a cutoff of 540 eV (around which the plane waves fade out), the Γ point alone, Gaussian smearing of 0.01 eV and a dipole correction. Each gas is one molecule in a box, at the same cutoff. Structures were converged on r²SCAN+rVV10's own forces, to 0.03 eV/Å unless a doubt says otherwise, by our optimiser, in which a learned potential only chooses the next point. Each energy is then a single point with a search for lower electronic states, magnetic ones included. The values in HSE06-D3(BJ), rev-vdW-DF2, RPBE and ωB97M-V are such single points on r²SCAN+rVV10's structures, and not those methods' own minima or saddles. RPBE has no dispersion term, so can put a state that dispersion binds, as it does a large adsorbed molecule, far too high.", "search": "Paths were searched with the potential PET-MAD (PET-MAD-S 1.6, learned from r²SCAN without spin), with D3(BJ) added. From 8 choices of reacting atoms it relaxed 128 poses with the bonds half made, tried to climb from 26 of them to saddles, and drove the bonds from 16 other starts, and found 16 paths, repeats included. One of the lowest paths was then tried in DFT. A lower path, or another reaction altogether, may exist. Any barrier between the gas and the path's start wasn't searched for in DFT. Beside those counts, a second search from 40 new starts, with another learned potential, offered DFT no further path.", "zero_point_terms": "They are harmonic, from the vibrations of 10 atoms at and around the reacting bonds, with all the others held.", "warnings": "The optimiser's points go through the program's interface for dynamics, which can warn of a trajectory's energy whenever the search jumps to an unrelated structure. A real change of electronic state at a given structure shows against its single point, and is then listed as a doubt."}, "known_errors": ["This sort of step hasn't been checked against measurements. Where 17 saddles from the same search were set against experiments, mostly for small molecules on silicon and metals, r²SCAN+rVV10's energy from the gas was off by 0.38 eV on average (70% of their mean size), and too low in 16.", "In a random 44 steps with a whole barrier, a harder search from another seed moved that by a mean 0.04 eV (3%), and lowered no highest saddle by over 0.05 eV, but in two it found only a barrier 0.3 or 0.5 eV (5 or 48%) higher. Of eight with a partial or stray path, it lowered one by 1.05 eV (75% of those barriers' mean). Of 11 with no barrier, it gave a saddle in one. ", "Energies are electronic ones, extrapolated to no smearing, with no zero-point, thermal or entropy terms and no spin–orbit coupling. They hold for this slab and coverage, and the slab's size wasn't varied for this case."], "doubts": ["This is one patch of 1.2 nm² of one glass, whose sites differ from each other and from other patches'."], "reacting_bonds": {"mechanism_searched": "The molecule's Br is drawn towards Ga, but may end elsewhere. Its H is drawn towards O, but may end elsewhere.", "site_and_mechanism": "over two bonded atoms", "bonds_to_break": ["Br106–H107"], "pairs_that_the_search_drew_together": ["Ga81–Br106", "O69–H107"]}, "outcome": "No barrier was found along this path. DFT followed it downhill to the reacted state. It starts 0.25 eV below the reactants apart, with the gas's nearest atom 2.4 Å from one of the surface's.", "values": [{"quantity": "barrier from the path's start to its end", "definition": "No saddle was found, in r²SCAN+rVV10. The other methods didn't test that.", "eV": {"r²SCAN+rVV10": 0.0}}, {"quantity": "reaction energy", "definition": "The energy of the path's end less that of the reactants apart. It's negative where the step releases energy. The product is the minimum in which this path ends, and may not be the lowest.", "eV": {"r²SCAN+rVV10": -1.31, "HSE06-D3(BJ)": -1.36, "rev-vdW-DF2": -1.13, "RPBE": -0.53, "ωB97M-V": -1.3}, "agreement": "The slab's 4 methods with dispersion agree on the sign, and span 0.23 eV, or 18% of r²SCAN+rVV10's value. RPBE, without dispersion, has the same sign as r²SCAN+rVV10.", "zero_point_term_to_add_eV": {"r²SCAN+rVV10": 0.15}}, {"quantity": "reaction energy to the lowest product found", "definition": "The energy of the same bond's splitting, to the lowest product of a separate search over sites and conformers, which a learned potential proposed and DFT relaxed. No path to that product was calculated. This case's series take this value. Its route or site: over two bonded atoms. In it O69 is bonded to H107, Zn73 and Ga84; Ga81 is bonded to O66, O67, O79 and Br106; Br106 is bonded to Ga81; H107 is bonded to O69. The lowest product also has O69–Ga81 parted, which its energy includes.", "eV": {"r²SCAN+rVV10": -2.05, "HSE06-D3(BJ)": -2.07, "rev-vdW-DF2": -1.9, "RPBE": -1.47, "ωB97M-V": -2.09}, "agreement": "The slab's 4 methods with dispersion agree on the sign, and span 0.19 eV, or 9% of r²SCAN+rVV10's value. RPBE, without dispersion, has the same sign as r²SCAN+rVV10."}], "states": {"about": "All of these are r²SCAN+rVV10's, unless a key names another method. An atom's number is its place in the cell, and a bonded neighbour is any atom within about 1.3 times the sum of the covalent radii, which at a saddle can be a mere contact. Energies count from the surface before the step, with any arriving gas far away. Stiff vibrations are the harmonic ones above 1300 cm⁻¹, of the atoms around the reacting bonds alone. A slab's gap and edges are those of the whole thin slab at its k-points, surface states and underside included, so they aren't the material's own. Where a molecule has no bound empty level, its LUMO is a state of its box. The dipole is the whole cell's, and is positive where its positive end is on top.", "in_order": [{"state": "the surface before the step", "is": "a minimum", "stiff_vibrations_per_cm": [3725], "bonded_neighbours_Å": {"O69": "Zn73 1.88, Ga81 1.90, Ga84 1.93", "Ga81": "O66 1.78, O79 1.85, O67 1.86, O69 1.90"}, "bader_charges_e": {"O69": -1.28, "Ga81": 1.92}, "gap_eV": {"r²SCAN+rVV10": 1.91, "HSE06-D3(BJ)": 3.06}, "band_edges_from_the_vacuum_eV": {"r²SCAN+rVV10": {"highest_filled": -5.87, "lowest_empty": -3.96}, "HSE06-D3(BJ)": {"highest_filled": -6.7, "lowest_empty": -3.64}}, "dipole_e_Å": -0.32}, {"state": "the arriving gas", "is": "a molecule of HBr", "lengths_Å": {"Br106–H107": 1.42}, "stiff_vibrations_per_cm": [2637], "bonded_neighbours_Å": {"Br106": "H107 1.42", "H107": "Br106 1.42"}, "bader_charges_e": {"Br106": -0.13, "H107": 0.13}, "homo_lumo_gap_eV": {"r²SCAN+rVV10": 6.8, "HSE06-D3(BJ)": 7.31}}, {"state": "the path's start", "is": "no minimum, but the point from which DFT's free relaxation began, as the potential's search placed it", "energy_eV": -0.25, "lengths_Å": {"Br106–H107": 1.43, "Ga81–Br106": 4.51, "O69–H107": 2.4}}, {"state": "the path's end", "is": "a minimum", "energy_eV": -1.31, "lengths_Å": {"Br106–H107": 3.86, "Ga81–Br106": 5.07, "O69–H107": 0.96}, "stiff_vibrations_per_cm": [3749, 3806], "bonded_neighbours_Å": {"O69": "H107 0.96, Zn73 1.95, Ga81 2.02, Ga84 2.25", "Ga81": "O66 1.76, O67 1.82, O79 1.85, O69 2.02", "Br106": "none", "H107": "O69 0.96"}, "bader_charges_e": {"O69": -1.27, "Ga81": 1.93, "Br106": -0.75, "H107": 0.61, "sum over the atoms from the gas": -0.13}, "gap_eV": {"r²SCAN+rVV10": 1.89, "HSE06-D3(BJ)": 2.74}, "dipole_e_Å": -0.66}]}, "structures": {"about": "Positions in Å of the reacting groups and the atoms that hold them, with the vacuum along +z. The minima and saddles are r²SCAN+rVV10's. The slab is periodic in its plane, so two bonded atoms may be printed a cell apart.", "the path's start": "O66 7.01 6.05 17.50; O67 8.37 7.91 15.44; O69 10.25 6.67 17.01; Zn73 10.26 8.40 16.24; O79 9.12 4.93 15.55; Ga81 8.44 6.37 16.49; Ga84 11.02 5.35 15.78; Br106 -1.14 7.16 20.75; H107 10.03 6.89 19.38", "the path's end": "O66 7.01 5.57 17.31; O67 8.38 7.82 15.32; O69 10.12 6.72 17.04; Zn73 10.13 8.46 16.17; O79 9.17 4.97 15.44; Ga81 8.27 6.31 16.34; Ga84 11.03 5.23 15.61; Br106 3.37 6.12 17.63; H107 10.39 6.62 17.96"}, "run_times": ["search for the step's paths with the learned potential PET-MAD and D3(BJ) (107 atoms): 2,783 s on 16 vCPUs (AMD EPYC).", "starts for a second search with the learned potential PET-MAD and D3(BJ) (107 atoms): 282 s on 8 vCPUs (AMD EPYC).", "searches for saddles and their ends with a learned potential, and not DFT (107 atoms): 37 s on one shared H100.", "r²SCAN+rVV10 relaxation, with the learned potential PET-MAD choosing the steps, 5 runs (105 to 107 atoms): 49 to 448 s each on 16 vCPUs (AMD EPYC, Intel Xeon).", "r²SCAN+rVV10 single point, with a search for lower electronic states, 7 runs (105 to 107 atoms): 71 to 166 s each on 16 vCPUs (AMD EPYC, Intel Xeon).", "r²SCAN+rVV10 relaxation of a molecule in the DFT code, with the learned potential PET-MAD choosing the steps (2 atoms): 13 s on 8 vCPUs (AMD EPYC).", "r²SCAN+rVV10 single point of a molecule in the DFT code, with a search for lower electronic states (2 atoms): 16 s on 8 vCPUs (AMD EPYC).", "r²SCAN+rVV10 search for saddles and their ends in the DFT code, with the learned potential PET-MAD choosing the steps (107 atoms): 303 s on 16 vCPUs (AMD EPYC).", "search for the lowest product with the learned potential PET-MAD and D3(BJ) (107 atoms): 358 s on 16 vCPUs (Intel Xeon).", "rev-vdW-DF2 single point, with a search for lower electronic states, 3 runs (105 to 107 atoms): 46 to 145 s each on 16 vCPUs (AMD EPYC, Intel Xeon).", "RPBE single point, with a search for lower electronic states, 3 runs (105 to 107 atoms): 42 to 94 s each on 16 vCPUs (AMD EPYC, Intel Xeon).", "HSE06-D3(BJ) single point, with a search for lower electronic states (107 atoms): 504 s on 16 vCPUs (Intel Xeon).", "ωB97M-V single point, with a search for lower electronic states (107 atoms): 572 s on 16 vCPUs (AMD EPYC).", "rev-vdW-DF2 single point of a molecule in the DFT code, with a search for lower electronic states (2 atoms): 11 s on 8 vCPUs (AMD EPYC).", "RPBE single point of a molecule in the DFT code, with a search for lower electronic states (2 atoms): 6 s on 8 vCPUs (AMD EPYC).", "HSE06-D3(BJ) single point of a molecule in the DFT code, with a search for lower electronic states (2 atoms): 13 s on 8 vCPUs (AMD EPYC).", "ωB97M-V single point of a molecule in the DFT code, with a search for lower electronic states (2 atoms): 33 s on 8 vCPUs (AMD EPYC).", "HSE06-D3(BJ) single point, with a search for lower electronic states, 2 runs (105 to 107 atoms): 13 to 17 s each on one H200.", "ωB97M-V single point, with a search for lower electronic states, 2 runs (105 to 107 atoms): 23 to 26 s each on one H200.", "r²SCAN+rVV10 force constants by finite differences in the DFT code, 2 runs (105 to 107 atoms): 456 to 542 s each on 16 vCPUs (AMD EPYC).", "r²SCAN+rVV10 force constants by finite differences in the DFT code (2 atoms): 20 s on 8 vCPUs (AMD EPYC)."]}